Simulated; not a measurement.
{"material": "amorphous Nd₀.₉Si₀.₁O₁.₅₅ on GaN", "family": "amorphous insulators on GaN and silicon carbide", "design": {"channel": "GaN", "host": "Nd", "guest": "Si", "share": 0.1, "nitrogen": 0}, "what": "one cell of amorphous Nd₀.₉Si₀.₁O₁.₅₅", "formula": "Nd34O59Si4", "method": "Quenched from the melt with the learned potential PET-MAD, which also gave the vibrations, and relaxed with its cell in r²SCAN (our DFT code). The gap with vibrations is from one snapshot, so its difference from the gap at rest is noisy. A gap is at Γ. It passes over one filled level for every 20 anions, and up to as many empty ones that are spread over fewer than ten atoms. The optical permittivity is from r²SCAN in VASP.", "check_against_measurements": {"summary": "Barriers for holes were compared with 18 photoemission values from three groups, mostly of simple oxides on GaN. A change of insulator within one group's values was 0.63 eV off, against 1.03 eV for predicting no change, but among the metal oxides alone it was hardly better than predicting no change. Barriers for electrons failed the same check (1.6 eV off, no better than no change), and oxynitrides, the interface's own dipole and the other properties are unchecked.", "properties": {"barrier for holes": {"bar": "missed, with an error in a change of 0.63 eV, where 0.5 was allowed and predicting no change gives 1.03", "least_change_taken_as_resolved": "0.65 eV"}}, "failed": {"barrier for electrons": "an error in a change of 1.63 eV, against a bar of 0.50 and 1.60 for predicting no change"}}, "known_limit": "Against 12 measured cases on GaN and SiC, ten of this method's conduction edges were within about 0.8 eV, as often high as low. MgO's was about 3 eV too low, and that of an oxide of Al and Ti 1.5 eV too high. So a change in the barrier for electrons between insulators was no better than predicting none. Where our DFT code holds a lanthanide's 4f shell in the core, it uses pslibrary's PAW files with an added f projector. That projector was set by agreement with VASP, so a repeat in VASP isn't wholly independent.", "caveats": ["The learned potential treated Nd as La. DFT has Nd with its 4f shell in the core, so the edges leave out any 4f levels.", "By our own rule, a cell is partly crystallised if its cations' strongest Bragg peak is over half a perfect crystal's. Glassy ones have 0.15 to 0.4 of it, and some lie between.", "The hybrid's gaps of these glasses can miss those of real films by about 2 eV either way. Silica's is 9.9 eV against a measured 8.9 (Afanas'ev and Stesmans, 2000), and MgO's barriers on GaN are 2.3 eV for holes and 0.1 for electrons, against a measured 1.2 and 2.8 (Supardan and colleagues, 2019)."], "quench_ps": 13.8, "partly_crystallised": false, "density_g_cm3": 6.286, "optical_permittivity_zz": 3.98, "gap_ev": {"r2scan": 3.685, "hse06": 4.617, "dielectric_dependent_pbe0": 5.362, "dielectric_dependent_pbe0_with_vibrations": 5.199}, "cations": {"Nd": {"anions_around": 6.5, "median_bond_angstrom": 2.419}, "Si": {"anions_around": 4.0, "median_bond_angstrom": 1.637}}, "largest_force_left_ev_angstrom": 0.054, "structure_from_learned_potential": {"lattice_angstrom": [[11.832, 0.0, 0.0], [0.0, 11.832, 0.0], [0.0, 0.0, 11.832]], "sites_fractional": [["O", 0.0561, 0.2219, 0.387], ["Nd", 0.6427, 0.495, 0.3676], ["O", 0.2105, 0.766, 0.2376], ["O", 0.9302, 0.2935, 0.8002], ["Nd", 0.2355, 0.1329, 0.4244], ["O", 0.9084, 0.2314, 0.5662], ["O", 0.9226, 0.7365, 0.7822], ["Nd", 0.42, 0.8244, 0.8898], ["O", 0.2769, 0.5496, 0.3302], ["O", 0.8688, 0.1343, 0.2309], ["O", 0.2402, 0.7585, 0.806], ["O", 0.8633, 0.4854, 0.899], ["O", 0.7033, 0.0649, 0.0534], ["O", 0.1309, 0.6056, 0.9711], ["Nd", 0.6166, 0.9243, 0.3946], ["Nd", 0.8903, 0.585, 0.6649], ["O", 0.3099, 0.4386, 0.1001], ["O", 0.4799, 0.4497, 0.9589], ["Nd", 0.5998, 0.7169, 0.1498], ["Si", 0.5596, 0.1868, 0.4224], ["O", 0.0473, 0.9619, 0.5316], ["O", 0.4383, 0.5487, 0.5272], ["Nd", 0.8714, 0.9401, 0.1456], ["Nd", 0.6413, 0.5443, 0.8567], ["Nd", 0.0777, 0.807, 0.3996], ["O", 0.3332, 0.0048, 0.7734], ["O", 0.068, 0.9412, 0.7785], ["O", 0.646, 0.1486, 0.5249], ["O", 0.9028, 0.942, 0.9552], ["O", 0.5578, 0.8759, 0.7581], ["O", 0.9123, 0.2877, 0.0247], ["O", 0.4677, 0.6482, 0.7999], ["Nd", 0.5424, 0.2608, 0.8893], ["Nd", 0.9139, 0.0863, 0.4242], ["O", 0.9441, 0.7305, 0.5453], ["Si", 0.429, 0.5071, 0.0743], ["Nd", 0.206, 0.8915, 0.656], ["O", 0.7084, 0.6478, 0.0049], ["O", 0.604, 0.1297, 0.3042], ["Nd", 0.2875, 0.1965, 0.0359], ["Nd", 0.4319, 0.3704, 0.6097], ["O", 0.5083, 0.4989, 0.1887], ["O", 0.4822, 0.8643, 0.2532], ["O", 0.4059, 0.6407, 0.0457], ["O", 0.7495, 0.6039, 0.2363], ["Nd", 0.904, 0.8921, 0.6552], ["Nd", 0.0365, 0.239, 0.1868], ["O", 0.6162, 0.109, 0.7901], ["O", 0.5359, 0.3227, 0.413], ["O", 0.8015, 0.5367, 0.4766], ["Nd", 0.5413, 0.7019, 0.6167], ["Nd", 0.944, 0.4381, 0.3803], ["Nd", 0.7282, 0.2393, 0.153], ["O", 0.4705, 0.8727, 0.5259], ["O", 0.614, 0.7082, 0.4132], ["Nd", 0.8167, 0.7204, 0.3861], ["O", 0.2501, 0.2082, 0.2291], ["Nd", 0.503, 0.0303, 0.6507], ["Nd", 0.3579, 0.378, 0.2959], ["O", 0.7306, 0.3115, 0.9108], ["Nd", 0.1975, 0.9493, 0.1786], ["O", 0.7244, 0.8543, 0.2404], ["Nd", 0.1536, 0.5901, 0.1716], ["Nd", 0.7086, 0.9569, 0.8857], ["O", 0.228, 0.7431, 0.5178], ["Nd", 0.999, 0.0955, 0.8839], ["Nd", 0.0474, 0.7811, 0.9139], ["Si", 0.2816, 0.1333, 0.7537], ["Nd", 0.5212, 0.0192, 0.1312], ["Nd", 0.2855, 0.5664, 0.8581], ["Nd", 0.0735, 0.2935, 0.639], ["O", 0.5933, 0.3702, 0.7241], ["O", 0.7753, 0.3638, 0.2944], ["O", 0.4812, 0.2095, 0.0708], ["O", 0.7944, 0.9195, 0.4789], ["Nd", 0.3662, 0.7611, 0.369], ["O", 0.5665, 0.8677, 0.0103], ["O", 0.219, 0.128, 0.6309], ["Nd", 0.7568, 0.2242, 0.6881], ["O", 0.3408, 0.0061, 0.0483], ["O", 0.1024, 0.0971, 0.0612], ["O", 0.018, 0.9561, 0.2805], ["O", 0.9638, 0.7511, 0.0981], ["Nd", 0.8765, 0.582, 0.0887], ["O", 0.1929, 0.1822, 0.8447], ["O", 0.4402, 0.1307, 0.4632], ["O", 0.9998, 0.6287, 0.3277], ["O", 0.0261, 0.435, 0.1942], ["Si", 0.8649, 0.349, 0.911], ["O", 0.7036, 0.6311, 0.6955], ["O", 0.2755, 0.3407, 0.4717], ["Nd", 0.2223, 0.5418, 0.5228], ["O", 0.2643, 0.4517, 0.699], ["O", 0.2564, 0.9484, 0.3651], ["O", 0.3948, 0.2113, 0.7487], ["O", 0.8393, 0.0576, 0.7554], ["O", 0.0375, 0.4626, 0.5655]]}, "structure_after_r2scan": {"lattice_angstrom": [[11.908, 0.358, -0.098], [0.358, 11.418, -0.003], [-0.098, -0.003, 11.592]], "sites_fractional": [["O", 0.0501, 0.2282, 0.3951], ["Nd", 0.6445, 0.5003, 0.3779], ["O", 0.2122, 0.763, 0.2403], ["O", 0.9049, 0.2787, 0.7921], ["Nd", 0.2399, 0.1461, 0.4197], ["O", 0.8791, 0.2221, 0.5518], ["O", 0.9292, 0.7357, 0.7869], ["Nd", 0.4239, 0.8322, 0.8971], ["O", 0.2833, 0.552, 0.3314], ["O", 0.8735, 0.1311, 0.2211], ["O", 0.2432, 0.7705, 0.8205], ["O", 0.8636, 0.4828, 0.889], ["O", 0.6986, 0.0679, 0.0508], ["O", 0.1365, 0.6022, 0.9701], ["Nd", 0.6133, 0.9203, 0.3985], ["Nd", 0.8933, 0.5799, 0.6713], ["O", 0.3163, 0.4636, 0.1026], ["O", 0.4819, 0.4593, 0.9604], ["Nd", 0.6079, 0.7181, 0.156], ["Si", 0.5577, 0.1842, 0.4171], ["O", 0.0459, 0.9648, 0.5346], ["O", 0.4741, 0.5597, 0.5054], ["Nd", 0.8721, 0.9334, 0.1482], ["Nd", 0.6414, 0.5419, 0.8583], ["Nd", 0.0835, 0.8074, 0.4015], ["O", 0.3316, 0.0113, 0.7737], ["O", 0.0659, 0.945, 0.7779], ["O", 0.6332, 0.1316, 0.528], ["O", 0.9035, 0.9369, 0.9601], ["O", 0.5599, 0.8775, 0.7596], ["O", 0.9109, 0.2749, 0.0188], ["O", 0.4717, 0.6511, 0.7967], ["Nd", 0.5354, 0.2656, 0.8913], ["Nd", 0.9092, 0.0795, 0.4139], ["O", 0.9555, 0.7219, 0.5479], ["Si", 0.435, 0.5247, 0.0781], ["Nd", 0.208, 0.8955, 0.6573], ["O", 0.7079, 0.645, 0.0057], ["O", 0.6108, 0.1283, 0.298], ["Nd", 0.2786, 0.1803, 0.0259], ["Nd", 0.4323, 0.3942, 0.6022], ["O", 0.5158, 0.5097, 0.1955], ["O", 0.4799, 0.8658, 0.258], ["O", 0.4192, 0.6641, 0.0458], ["O", 0.7665, 0.5946, 0.2408], ["Nd", 0.9119, 0.8909, 0.654], ["Nd", 0.0346, 0.2328, 0.185], ["O", 0.6095, 0.1094, 0.7927], ["O", 0.537, 0.3263, 0.4131], ["O", 0.8045, 0.5365, 0.4854], ["Nd", 0.5493, 0.7063, 0.6227], ["Nd", 0.9352, 0.4277, 0.3797], ["Nd", 0.7294, 0.2418, 0.1493], ["O", 0.4688, 0.8746, 0.5294], ["O", 0.6305, 0.7149, 0.4166], ["Nd", 0.8261, 0.7161, 0.3902], ["O", 0.2429, 0.2127, 0.2218], ["Nd", 0.494, 0.0341, 0.6537], ["Nd", 0.3679, 0.3793, 0.2883], ["O", 0.7182, 0.3282, 0.9314], ["Nd", 0.209, 0.9479, 0.1874], ["O", 0.7255, 0.856, 0.239], ["Nd", 0.1486, 0.588, 0.1749], ["Nd", 0.7072, 0.9516, 0.8861], ["O", 0.2303, 0.7388, 0.5224], ["Nd", 0.9885, 0.0928, 0.8882], ["Nd", 0.0525, 0.7814, 0.9171], ["Si", 0.2744, 0.1455, 0.7497], ["Nd", 0.5256, 0.0201, 0.1323], ["Nd", 0.2948, 0.576, 0.8567], ["Nd", 0.0414, 0.2606, 0.6305], ["O", 0.5918, 0.3678, 0.7229], ["O", 0.7717, 0.3533, 0.3042], ["O", 0.4647, 0.2103, 0.0658], ["O", 0.8032, 0.9172, 0.4706], ["Nd", 0.3687, 0.7507, 0.3777], ["O", 0.5748, 0.8687, 0.0129], ["O", 0.2166, 0.1315, 0.6221], ["Nd", 0.7385, 0.2152, 0.6822], ["O", 0.3452, 0.9932, 0.0459], ["O", 0.1053, 0.0893, 0.0572], ["O", 0.0241, 0.9559, 0.2751], ["O", 0.9725, 0.7389, 0.1107], ["Nd", 0.8778, 0.5765, 0.0808], ["O", 0.1756, 0.1925, 0.8356], ["O", 0.4383, 0.1282, 0.4421], ["O", 0.0335, 0.6093, 0.3553], ["O", 0.013, 0.4342, 0.1858], ["Si", 0.8534, 0.3443, 0.9085], ["O", 0.7105, 0.6306, 0.7028], ["O", 0.2853, 0.3467, 0.4649], ["Nd", 0.1888, 0.5355, 0.5065], ["O", 0.2793, 0.4895, 0.6834], ["O", 0.2533, 0.9488, 0.3788], ["O", 0.3827, 0.226, 0.7518], ["O", 0.8302, 0.0485, 0.757], ["O", 0.0284, 0.4421, 0.5732]]}, "run_times": ["r²SCAN and HSE06 on the channel's crystal in our DFT code (4 atoms): 11 s on 16 vCPUs (Intel Xeon).", "melt, quench and vibrations of the glass with PET-MAD, 6 runs (97 atoms): 2,297 to 3,322 s each on 4 vCPUs (AMD EPYC).", "r²SCAN relaxation of the glass in our DFT code, 6 runs (97 atoms): 269 to 788 s each on 16 vCPUs (Intel Xeon).", "levels of the glass in our DFT code, once with HSE06 and twice with dielectric-dependent PBE0, 6 runs (97 atoms): 354 to 674 s each on 16 vCPUs (Intel Xeon).", "melt and quench of the insulator on the channel with PET-MAD, 10 runs (279 atoms): 1,305 to 2,362 s each on 16 vCPUs (AMD EPYC).", "r²SCAN relaxation of the stack in our DFT code, 10 runs (369 atoms): 672 to 2,217 s each on 16 vCPUs (Intel Xeon)."]}